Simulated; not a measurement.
{"formula": "RuSbTe", "space_group": "P2_1/c", "property": "point defect", "of": {"defect": "O on Te's site"}, "method": {"name": "r²SCAN supercell at one k-point, searched from several starting structures in PBEsol, corrected for its size, and set against HSE06's band edges", "program": "VASP 6.6.1, with our DFT code for the band edges and the permittivity, and pydefect 0.10.1 for the correction", "known_error": "This sort of defect wasn't checked systematically, but donors' levels deeper than 0.1 eV were 0.4 eV from measured ones on average, and anion vacancies' 0.6 eV; formation energies were 0.5 eV off for Schottky and Frenkel pairs, nearly all in halides, and a like calculation of neutral oxygen vacancies was 0.8 eV off."}, "notes": ["Charges from +4 to −2 were calculated, in a supercell of 48 atoms whose images lie 9.8 Å apart. There, at one mean-value k-point, away from Γ, VASP relaxed 24 defect structures with PBEsol, and then, with r²SCAN, the best at each charge that the defect held. A relaxation stops, often at its first step in the second functional, once it is predicted to gain under 4 meV more in the first or 8 meV in the second, and that gain is counted. One that runs out of steps may have up to 50 meV left. The size correction (after Kumagai and Oba) uses a static permittivity of 30 to 31 by axis.", "O₂ is taken as no richer than at 1000 K and 1 bar, and all else is at 0 K."], "caution": "Some of these results are doubtful; see the notes after them.", "values": {"host_band_gap_eV": 1.07, "stable_charges": [2, 1, 0, -2], "further_charges_may_be_stable": true, "transition_levels": [{"charges": "+2/+1", "above_valence_band_eV": 0.14, "below_conduction_band_eV": 0.93}, {"charges": "+1/0", "above_valence_band_eV": 0.43, "below_conduction_band_eV": 0.64}, {"charges": "0/-2", "above_valence_band_eV": 0.83, "below_conduction_band_eV": 0.24}], "formation_energy_with_fermi_level_at_valence_band_top_eV": {"+4": 2.9, "+3": 2.5, "+2": 2.21, "+1": 2.34, "0": 2.77, "-2": 4.43}, "formation_energy_with_fermi_level_in_mid_gap_eV": 2.77, "growth_for_these_energies": {"favours_the_defect": "most", "chemical_potentials_from_elements_at_0_K_eV": {"O": -2.06, "Te": -0.65}, "in_equilibrium_with": ["elemental Ru", "solid RuSb₂ from the Materials Project", "solid Sb₂O₃ from the Materials Project"]}, "unpaired_electrons": {"+2": 0, "+1": 1, "0": 0, "-2": 0}, "capture_of_a_carrier": {"charge_before": 1, "captures": "electron", "zero_phonon_line_eV": 0.64, "relaxation_energy_eV": 0.2, "mean_phonon_energy_meV": 42, "huang_rhys_factor": 4.8, "classical_barrier_to_nonradiative_capture_eV": 0.24, "emission_peak_if_radiative_eV": 0.44, "emission_width_at_300_K_eV": 0.26}}, "structure": {"cell": {"a": 6.648, "b": 6.565, "c": 6.712, "beta": 113.97}, "sites": [["Ru", "4e", 0.2233, 0.0003, 0.2062], ["Sb", "4e", 0.3591, 0.1396, 0.618], ["Te", "4e", 0.1538, 0.635, 0.3201]], "relaxed_in": "r²SCAN", "starting_structure": "a calculated one from the Materials Project"}, "ground_state": {"method": "r²SCAN", "program": "our DFT code", "energy_above_hull_meV_per_atom": 18, "magnetic_order": "none"}, "notes_on_the_results": {"notes": ["Aligned by the mean electrostatic potential, HSE06's valence-band top lies 0.30 eV below r²SCAN's, and its conduction-band bottom 0.07 eV above r²SCAN's, whose gap is 0.69 eV with the supercell's settings. These values leave out spin–orbit coupling, which hardly changes the ground state's gap. Unless it is said below, a deep level stays put while those edges move, so its depth changes by that edge's shift.", "The level (0/−2) is where those two charges cross, but the charge −1 may be stable between them, since its hole might trap itself in so polar a crystal, and no distortion that would trap it was calculated. The charge of 0 may not be stable at all, since the state at a charge of −1 may lie lower.", "At a charge of 0, it has 2 Ru at 2.07 Å and 1 Sb at 3.02 Å, where Te had 3 Ru at 2.60 Å and 1 Sb at 2.91 Å (of which 1 Ru is now 3.16 Å away), and lies 0.5 Å off the site. At a charge of +1, with one unpaired electron and 80% of the atoms' spin on two Ru and one O, it has 2 Ru at 2.00 Å, where Te had 3 Ru at 2.60 Å and 1 Sb at 2.91 Å (of which 1 Ru is now 3.11 Å away and 1 Sb is now 3.45 Å away), and lies 0.6 Å off the site. At a charge of +2, it has 2 Ru at 1.95 Å, where Te had 3 Ru at 2.60 Å and 1 Sb at 2.91 Å (of which 1 Ru is now 3.06 Å away and 1 Sb is now 3.67 Å away), and lies 0.7 Å off the site. At a charge of −2, it has 1 Sb at 2.03 Å and 1 Ru at 2.33 Å, where Te had 3 Ru at 2.60 Å and 1 Sb at 2.91 Å (of which 2 Ru are now 3.26 to 3.30 Å away), and lies 0.6 Å off the site.", "At a charge of +1 the defect can capture an electron from the conduction-band bottom, which frees 0.64 eV. The atoms then move, by 2.5 amu^½ Å in mass-weighted distance, and give 0.20 eV to phonons, so the emission peaks at 0.44 eV. Of that relaxation, 0.03 eV is the correction for the cell's size, mostly for the ions' polarisation beyond it. The motion and its forces are only those within the cell. By the forces that set off that motion, the phonons' mean energy is 42 meV, and so the Huang–Rhys factor is 4.8. That makes the band 0.21 eV wide at half its height in the cold, and 0.26 eV at 300 K. The two states' parabolas cross 0.24 eV up, which is the classical barrier to capture without light. Any error in HSE06's gap passes into these energies. Stiff modes rule the phonons' mean energy, so the Huang–Rhys factor is a lower bound. In our tests in GaN, this method's emission peaks were 0.15 to 0.9 eV too low.", "That near the valence-band top, and at so high a charge, (+2/+1) may not lie in the gap at all, given the error of the correction for the cell's size.", "These further numbers aren't settled. A state at a charge of −1 isn't counted, since a carrier might trap itself more deeply. If it is counted, then by r²SCAN's own states, at +4, +3, +2, +1, 0, −1 and −2, the metastable (−1/−2) lies 0.45 eV below the conduction-band bottom. A carrier in a wide orbital is counted from its band edge there, and moves with it from r²SCAN to HSE06. The energy of so spread an electron depends on the cell. At its one k-point, the perfect crystal's lowest empty level lies 0.10 eV above the conduction-band bottom.", "At a charge of +4 and +3, where it isn't stable, the last carriers may be the band's own, which only so small a cell holds near the defect. The level (+2/+1) lies inside r²SCAN's own valence band, and would leave the gap if it moved with that edge to HSE06's. An electron that might trap itself beside it wasn't sought. Only the nearest neighbours are listed, so longer bonds may be left out.", "The remaining notes are on the crystal's structure and ground state.", "The crystal lies 18 meV per atom above another structure of this formula, one from our own calculations in space group P2_1/c too but with its atoms arranged differently.", "Without spin–orbit coupling, a narrow gap in r²SCAN of a compound of Sb, Te, Hg or Tl can be too wide as well as too narrow."]}, "run_times": {"this_property": ["Our DFT code, r²SCAN single point (12 atoms, 32 k-points): 10 s on 4 vCPUs (AMD EPYC).", "Our DFT code, HSE06 single point with band energies (12 atoms, 64 k-points, bands at 4 k-points): 3.8 min on 16 vCPUs (AMD EPYC).", "Our DFT code, HSE06 single point (12 atoms, 64 k-points): 2.6 min on 16 vCPUs (AMD EPYC).", "Our DFT code, r²SCAN single point with band energies (12 atoms, 72 k-points, bands at 4 k-points): 14 s on 4 vCPUs (AMD EPYC).", "Our DFT code, r²SCAN DFPT Γ-point phonons, permittivity and Born charges with their ground state (12 atoms, 96 k-points, further k-points of its own for the field's response): 2.8 min on 16 vCPUs (AMD EPYC).", "pydefect, finite-size charge corrections, 28 runs: 2 to 3 s each on 4 vCPUs, summing to 60 s.", "Its runs, timed or not, include those on the perfect crystal, and any on an element, but not those behind its hull of competing phases."]}}